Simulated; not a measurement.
{"formula": "TiO2", "space_group": "Pbca", "property": "large polarons", "method": {"name": "r²SCAN, by Fröhlich's model and Feynman's solution of it, from the band masses, the Born charges and the vibrations at Γ", "program": "dft", "known_error": "In our tests on six simple semiconductors and halides, the electrons' coupling lay within 20% of the value that follows from measurements in five (listed by Devreese, arXiv:cond-mat/0004497) and was half of it in CuCl (whose measured phonon we took from memory), and holes, edges of d or f bands and compounds of Pb, Bi or Po weren't tested."}, "notes": ["Masses are in electron masses, at the polar phonons' energy from each band edge, and α is the Fröhlich coupling. The model leaves out short-range forces, which can trap a carrier whatever its α.", "The remaining notes are on the crystal's structure and ground state.", "The gap in r²SCAN is typically 20 to 30% too narrow, by our tests."], "caution": "Some of these results are doubtful; see the notes after them.", "values": {"electron_frohlich_coupling": 2.38, "electron_polaron_binding_meV": 231, "electron_polaron_mass_m_e": 3.0, "hole_frohlich_coupling": 2.16, "hole_polaron_binding_meV": 209, "hole_polaron_mass_m_e": 2.8, "mean_longitudinal_polar_phonon_meV": 94}, "structure": {"cell": {"a": 5.136, "b": 9.188, "c": 5.453}, "sites": [["Ti", "8c", 0.1382, 0.129, 0.0945], ["O", "8c", 0.0354, 0.7303, 0.11], ["O", "8c", 0.1829, 0.5102, 0.3509]], "relaxed_in": "r²SCAN", "starting_structure": "a measured one from the Crystallography Open Database"}, "ground_state": {"method": "r²SCAN", "program": "dft", "energy_above_hull_meV_per_atom": 0, "magnetic_order": "none"}, "notes_on_the_results": {"notes": ["ε∞ is 6.37 and ε₀ is 61.8, and 1/ε∞ − 1/ε₀, as a mean over directions, is 0.141. The longitudinal polar modes that screen most lie between 63 and 107 meV.", "Electrons, at Γ: the conductivity mass is 1.6, and α uses ⟨√m⟩² = 1.9. Summed over the polar modes, α is 2.38, and with a mean phonon of 94 meV the length √(ħ/2mω) is 4.6 Å. That is only a few atomic spacings, so the model's values are rough, and the carrier may well trap itself and hop. The polaron is bound by 231 meV, and its mass is 3.0. With the band's anisotropy, the coupling adds to the polaron's mass, to first order, as α = 3.05 would in a round band. By direction and band, the masses run from about 0.65 to 4.9 or more, so one mass stands for them only roughly.", "Holes, at Γ: the conductivity mass is 1.8, and α uses ⟨√m⟩² = 1.6. Summed over the polar modes, α is 2.16, and with a mean phonon of 94 meV the length √(ħ/2mω) is 5.0 Å. That is only a few atomic spacings, so the model's values are rough, and the carrier may well trap itself and hop. The polaron is bound by 209 meV, and its mass is 2.8.", "Each band within 0.12 eV of an edge is calculated out to 0.4 Å⁻¹ from it, and interpolated smoothly between the calculated directions. The conductivity mass is from the carriers' mean squared speed in those bands, by Boltzmann's weights. Their kT is set to two fifths of the phonons' energy, so that a parabolic band's current would be carried at that energy.", "For the coupling and the range of masses, a band is taken as a parabola in each direction, which understates α and the polaron's mass where it flattens further out. Where it doesn't reach the phonons' energy, the parabola is fitted where it comes nearest to that, and is rough. In the coupling, a split-off band counts by its Boltzmann factor at 300 K, or is left out if it's over 0.04 eV away and flat in some direction. A polaron's mass is the conductivity mass times the factor that Feynman's whole solution gives for the ellipsoid that best fits its band."]}, "run_times": {"this_property": ["r²SCAN DFPT Γ-point phonons, permittivity and Born charges with their ground state (24 atoms, 72 k-points, 192-point k-mesh for the field's response in a reduced basis): 7.7 min on 16 vCPUs (AMD EPYC).", "r²SCAN single point with band energies (24 atoms, 36 k-points, bands at 56 k-points): 15 s on 16 vCPUs (AMD EPYC).", "r²SCAN single point with band energies, 3 runs (24 atoms, 36 k-points, bands at 11 k-points): 6 s each on 4 vCPUs (AMD EPYC), summing to 18 s.", "Together these used 2.1 vCPU-hours."]}}